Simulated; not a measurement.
{"formula": "Ac2ZnPtO6", "space_group": "P2_1/c", "property": "relaxed structure and formation energy", "method": {"name": "r²SCAN", "program": "dft", "known_error": "On oxides and halides in our tests, it missed measured formation enthalpies by 0.07 eV per atom and volumes by 1% on average."}, "notes": ["A learned potential took the relaxation's first steps, and DFT finished it. No distortion of lower symmetry was looked for, except any that an order of spins or orbitals brings, so the crystal may be unstable against one.", "The values with spin–orbit coupling rest on a further run, with no atom moved. All the others leave it out.", "The hull is built from a list of measured and predicted phases of these elements, in the same method. Most of those were relaxed by a learned potential and then loosely by DFT, which in a few left the potential's cell as it was.", "In our tests the cohesive energies of 22 transition metals missed by 0.4 eV per atom on average, and a compound carries its elements' errors in proportion.", "A label such as O1 counts that element's sites, in the structure's order.", "The formation energy is relative to hcp Zn, fcc Pt, fcc Ac and O₂ molecules.", "Our list of phases has no other structure of this formula, so none was compared.", "Actinium has no stable isotope, so this crystal is radioactive.", "The gap of an oxide of Zn, Cd, In or tetravalent Sn in r²SCAN is often half the real one.", "With spin–orbit coupling a gap in r²SCAN is usually too narrow, so it needn't be nearer the real one than the gap without."], "structure": {"cell": {"a": 5.748, "b": 5.679, "c": 9.888, "beta": 125.51}, "sites": [["Zn", "2a", 0, 0, 0], ["Pt", "2d", 0.5, 0, 0.5], ["Ac", "4e", 0.2547, 0.0242, 0.75], ["O", "4e", 0.1855, 0.0066, 0.2525], ["O", "4e", 0.2646, 0.7219, 0.0367], ["O", "4e", 0.315, 0.227, 0.0367]], "relaxed_in": "r²SCAN", "before_relaxation": {"source": "a calculated one from the Alexandria database", "space_group": "P2_1/c", "cell": {"a": 5.773, "b": 5.803, "c": 9.972, "beta": 125.34}, "sites": [["Zn", "2a", 0, 0, 0], ["Pt", "2d", 0.5, 0, 0.5], ["Ac", "4e", 0.2575, 0.0403, 0.7498], ["O", "4e", 0.1764, 0.0154, 0.2527], ["O", "4e", 0.2582, 0.7106, 0.0412], ["O", "4e", 0.333, 0.2173, 0.042]]}}, "values": {"formation_energy_eV_per_atom": -2.453, "energy_above_hull_meV_per_atom": 0, "cohesive_energy_eV_per_atom": 5.58, "band_gap_eV": 1.95, "gap_is_direct": true, "least_direct_gap_eV": 1.95, "density_g_per_cm3": 10.24, "volume_Å3_per_atom": 13.14, "magnetic_order": "none", "formation_energy_with_spin_orbit_eV_per_atom": -2.458, "band_gap_with_spin_orbit_eV": 1.85, "least_direct_gap_with_spin_orbit_eV": 1.85, "dimensions_of_bonding": 3, "is_polar": false, "nearest_neighbours_Å": {"Pt–O": 2.03, "Zn–O": 2.07, "Ac–O": 2.52}, "neighbours": {"Zn": "6 O (4 at 2.07 and 2 at 2.08 Å) [ZnO₆ octahedron]", "Pt": "6 O at 2.03 Å [PtO₆ octahedron]", "Ac": "9 O at 2.52 to 3.04 Å [3 more O at 3.24 to 3.29 Å]", "O1": "1 Pt at 2.03 Å, 1 Zn at 2.07 Å (Pt–O–Zn 158°) and 3 Ac (1 at 2.52, 1 at 2.70 and 1 at 3.04 Å)", "O2": "1 Pt at 2.03 Å, 1 Zn at 2.07 Å (Pt–O–Zn 160°) and 3 Ac (1 at 2.56, 1 at 2.72 and 1 at 2.89 Å)", "O3": "1 Pt at 2.03 Å, 1 Zn at 2.08 Å (Pt–O–Zn 160°) and 3 Ac (1 at 2.56, 1 at 2.72 and 1 at 2.89 Å)"}, "shortest_distances_of_other_pairs_Å": {"Zn–Ac": 3.37, "Pt–Ac": 3.37}, "lowest_mixture_of_other_formulas": [{"formula": "Ac5Pt2O12", "space_group": "C2/m", "share_of_atoms": 0.393, "formation_energy_eV_per_atom": -2.675, "structure_is_from": "Alexandria"}, {"formula": "Ac4PtO7", "space_group": "C2/m", "share_of_atoms": 0.207, "formation_energy_eV_per_atom": -3.129, "structure_is_from": "Alexandria"}, {"formula": "ZnO", "space_group": "P6_3mc", "share_of_atoms": 0.2, "formation_energy_eV_per_atom": -1.636, "structure_is_from": "the Materials Project"}, {"formula": "Ac4Pt6O19", "space_group": "I23", "share_of_atoms": 0.2, "formation_energy_eV_per_atom": -1.816, "structure_is_from": "Alexandria"}], "energy_above_that_mixture_meV_per_atom": -64}, "notes_on_the_results": {"notes": ["Through its 6 O, Zn shares faces with 2 Ac, edges with 6 Ac, and corners with 6 Pt. Through its 6 O, Pt shares faces with 2 Ac, edges with 6 Ac, and corners with 6 Zn. Through its 9 O, Ac shares faces with 1 Zn and 1 Pt, edges with 3 Zn, 3 Pt and 6 Ac, and corners with 6 Ac.", "The relaxed crystal is itself among the listed phases, one built by analogy with a form of Pr₂ZnPtO₆.", "No moments survive from a start with parallel spins.", "The band gap is direct, at Γ. The valence bands are as high at the zone-boundary point k = (0.5, 0.5, −0.5), to within 0.01 eV. Here k is in the reciprocal axes of the conventional cell."]}, "run_times": {"relaxation_and_ground_state": ["The learned potential PET-MAD, first guess at the structure, which DFT may not use (20 atoms): 12 s on 4 vCPUs (AMD EPYC).", "r²SCAN single point, 2 runs (20 atoms): 23 s (24 k-points) and 97 s (36 k-points, spin-polarised) on 4 vCPUs (Intel Xeon).", "r²SCAN single point (20 atoms, 150 k-points): 24 s on 16 vCPUs (Intel Xeon).", "r²SCAN relaxation (20 atoms, 36 k-points, 7 steps): 60 s on 16 vCPUs (Intel Xeon).", "r²SCAN single point with band energies (20 atoms, 36 k-points, bands at 96 k-points): 36 s on 16 vCPUs (Intel Xeon).", "r²SCAN single point with band energies (20 atoms, 36 k-points, bands at 21 k-points): 46 s on 4 vCPUs (Intel Xeon).", "r²SCAN+SOC single point with band energies, 2 runs (20 atoms, 24 k-points): 93 s (bands at 11 k-points) and 21 min (with a search for the band edges over many further k-points) on 16 vCPUs (Intel Xeon).", "Together these used 6.7 vCPU-hours."]}}